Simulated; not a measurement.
{"formula": "CsCuZrS3", "space_group": "Cmcm", "property": "relaxed structure and ground state", "method": {"name": "PBE0", "program": "dft", "in_general": "The crystal is relaxed with density functional theory in a plane-wave PAW code, using PBE0, a hybrid functional with a quarter of exact exchange, with spin. DFT starts from a learned potential's guess (PET-MAD or PET-OMat) where that lies near the starting structure, and from the starting structure too where the guess goes far. A few collinear magnetic orders are tried wherever a moment survives, and the relaxation keeps the starting symmetry unless such an order lowers it. All this is at 0 K, for perfectly ordered crystals, without zero-point energy, spin–orbit coupling, a Hubbard U or long-range dispersion forces. Here r²SCAN relaxes each crystal first and searches its magnetic orders. PBE0 then relaxes it again on a coarser k-mesh, and its energy is corrected to the usual mesh by the change that r²SCAN shows between the two. In HSE06, where we tested it, that leaves an error of about 2 meV per atom in an insulator, and up to 20 in a metal. Where both functionals give a crystal no moments and a gap of over 0.15 eV, and r²SCAN shows that the coarser mesh displaces its structure, that is corrected in the same way.", "caveats": ["PBE0 is meant for wide gaps. In our tests, those that it put under 5 eV were 0.5 eV too wide on average, though ZnO's and AgCl's were a little too narrow."]}, "values": {"volume_Å3_per_atom": 24.15, "density_g_per_cm3": 4.4, "formation_energy_eV_per_atom": -1.462, "band_gap_eV": 2.25, "least_direct_gap_eV": 2.25, "magnetic_order": "none"}, "structure": {"cell": {"a": 3.791, "b": 15.536, "c": 9.841}, "sites": [["Cs", "4c", 0, 0.2576, 0.25], ["Cu", "4c", 0, 0.5337, 0.25], ["Zr", "4a", 0, 0, 0], ["S", "4c", 0, 0.9454, 0.25], ["S", "8f", 0, 0.3907, 0.5495]], "relaxed_in": "PBE0", "starting_structure": "a calculated one from the Alexandria database", "before_relaxation": {"space_group": "Cmcm", "cell": {"a": 3.808, "b": 15.649, "c": 9.885}, "sites": [["Cs", "4c", 0, 0.2571, 0.25], ["Cu", "4c", 0, 0.532, 0.25], ["Zr", "4a", 0, 0, 0], ["S", "4c", 0, 0.9441, 0.25], ["S", "8f", 0, 0.3905, 0.5526]]}}, "notes_on_the_results": {"notes": ["Relaxed CsCuZrS₃: space group Cmcm, 12 atoms in the primitive cell, 24.15 Å³ per atom, 4.40 g/cm³", "Neighbours: Cs has 8 S (2 at 3.48, 4 at 3.58 and 2 at 3.60 Å). Cu has 4 S (2 at 2.30 and 2 at 2.34 Å) and 4 Zr at 3.15 Å [CuS₄ tetrahedron, angles 107 to 119°]. Zr has 6 S (4 at 2.59 and 2 at 2.60 Å) and 4 Cu at 3.15 Å [ZrS₆ octahedron, angles 86 to 94°]. S1 has 2 Cu at 2.34 Å (108° apart), 2 Zr at 2.60 Å and 2 Cs at 3.48 Å. S2 has 1 Cu at 2.30 Å, 2 Zr at 2.59 Å and 3 Cs (2 at 3.58 and 1 at 3.60 Å). The shortest Cs–Cs distance is 3.79 Å, Cu–Cu 3.79 Å, Zr–Zr 3.79 Å and Cs–Cu 3.96 Å.", "Formation energy: −1.462 eV per atom, from bcc Cs (space group Im-3m), fcc Cu (space group Fm-3m), hcp Zr (space group P6_3/mmc) and orthorhombic S₈ (space group Fddd).", "Magnetism: no moments. No lower state with moments came from a search in r²SCAN, or from a start with high spins in PBE0.", "r²SCAN had relaxed the crystal to 24.13 Å³ per atom.", "Band gap (PBE0): 2.25 eV, direct, at Γ. On this structure r²SCAN's gap is 0.91 eV, and direct. PBE0 is meant for wide gaps. In our tests, those that it put under 5 eV were 0.5 eV too wide on average, though ZnO's and AgCl's were a little too narrow."]}, "run_times": {"this_calculation": ["The learned potential PET-MAD, first guess at the structure, which DFT may not use (12 atoms): 10 s on 4 vCPUs (Intel Xeon).", "r²SCAN single point, 5 runs (12 atoms): from 6 s (48 k-points) to 21 s (160 k-points) on 4 vCPUs, summing to 71 s.", "r²SCAN relaxation (12 atoms, 81 k-points, 4 steps): 9 s on 16 vCPUs (AMD EPYC).", "PBE0 single point, 3 runs (12 atoms): from 26 s (81 k-points) to 93 s (48 k-points, spin-polarised) on 16 vCPUs (AMD EPYC), summing to 3.0 min.", "PBE0 single point, 2 runs (12 atoms, 48 k-points): 1.9 min and 2.2 min (spin-polarised) on 16 vCPUs (AMD EPYC).", "PBEsol+U single point (12 atoms, 10 k-points, spin-polarised): 12 s on 4 vCPUs (Intel Xeon Platinum 8488C).", "PBE0 relaxation (12 atoms, 48 k-points, 4 steps): 2.4 min on 16 vCPUs (Intel Xeon).", "r²SCAN single point with band energies (12 atoms, 80 k-points, bands at 99 k-points): 11 s on 16 vCPUs (Intel Xeon).", "r²SCAN single point with band energies (12 atoms, 80 k-points, bands at 8 k-points): 8 s on 4 vCPUs (AMD EPYC).", "PBE0 single point with band energies (12 atoms, 81 k-points, bands at 2 k-points): 36 s on 16 vCPUs (AMD EPYC).", "Together these used 2.9 vCPU-hours."]}}